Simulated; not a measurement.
{"formula": "MgPd5Se", "space_group": "P4/mmm", "property": "electric field gradients and quadrupole couplings", "method": {"name": "r²SCAN", "program": "dft", "known_error": "In our tests on 74 crystals, 83 quadrupole couplings of various elements lay typically 10% from the measured ones, and within 25% four times in five, though small ones can be far off."}, "notes": ["The gradients are for atoms at rest. Vzz is the tensor's principal value of largest size. A coupling is the size of eQVzz/h, for the isotope's tabulated quadrupole moment Q (Stone, IAEA, INDC(NDS)-0833, 2021). A site's number counts its element's sites in the structure's order."], "caution": "Some of these results are doubtful; see the notes after them.", "values": {"sites": {"Mg": {"Vzz_1e21_V_per_m2": -0.05, "asymmetry": 0.0, "Vzz_axis": "along c", "isotope": "25Mg", "quadrupole_coupling_size_MHz": 0.248, "highest_NQR_line_MHz": 0.074}, "Pd1": {"Vzz_1e21_V_per_m2": null}, "Pd2": {"Vzz_1e21_V_per_m2": null}, "Se": {"Vzz_1e21_V_per_m2": 1.02, "asymmetry": 0.0}}}, "structure": {"cell": {"a": 3.991, "c": 7.02}, "sites": [["Mg", "1a", 0, 0, 0], ["Pd", "1c", 0.5, 0.5, 0], ["Pd", "4i", 0, 0.5, 0.2772], ["Se", "1d", 0.5, 0.5, 0.5]], "relaxed_in": "r²SCAN", "starting_structure": "a calculated one, made by putting other elements into a structure from the Materials Project or the Crystallography Open Database and relaxing it with the learned potential PET-OMat"}, "ground_state": {"method": "r²SCAN", "program": "dft", "energy_above_hull_meV_per_atom": 0, "magnetic_order": "none"}, "notes_on_the_results": {"notes": ["In 10²¹ V/m², Vzz comes out as −2.33 (asymmetry 0.00) at Pd1 and +2.26 (asymmetry 0.93) at Pd2. That isn't given as a value, since it's what is left of large parts that cancel, on which our codes have disagreed.", "At Se, a coarser mesh of k-points may change the gradient by up to a quarter, or by 0.04 × 10²¹ V/m² where it is small.", "Where the asymmetry is near 1, Vzz's sign and axis say little."]}, "run_times": {"this_property": ["r²SCAN single point with electric field gradients (7 atoms, 3,584 k-points): 25 s on 16 vCPUs (Intel Xeon).", "r²SCAN single point with electric field gradients (7 atoms, 1,690 k-points): 28 s on 4 vCPUs (AMD EPYC).", "Together these used 8.5 vCPU-minutes."]}}